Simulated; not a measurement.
{"formula": "Rb2Au3Sn2", "space_group": "P2_1/c", "property": "electric field gradients and quadrupole couplings", "method": {"name": "r²SCAN", "program": "dft", "known_error": "These runs use's own PAW data, which differ from the ground state's."}, "notes": ["The gradients are for atoms at rest. Vzz is the tensor's principal value of largest size. A coupling is the size of eQVzz/h, for the isotope's tabulated quadrupole moment Q (Stone, IAEA, INDC(NDS)-0833, 2021). A site's number counts its element's sites in the structure's order.", "Spin–orbit coupling is left out, which can move the gradients at and beside Au and Sn. In our tests it moved some heavy elements' by next to nothing, and Bi's in Bi₂Se₃ by over half."], "caution": "Some of these results are doubtful; see the notes after them.", "values": {"sites": {"Rb": {"Vzz_1e21_V_per_m2": 2.47, "asymmetry": 0.75, "isotope": "87Rb", "quadrupole_coupling_size_MHz": 7.98, "highest_NQR_line_MHz": 4.35}, "Au1": {"Vzz_1e21_V_per_m2": -49.7, "asymmetry": 0.08, "Vzz_axis": "towards a neighbouring Sn", "isotope": "197Au", "quadrupole_coupling_size_MHz": 658, "highest_NQR_line_MHz": 329}, "Au2": {"Vzz_1e21_V_per_m2": -38.7, "asymmetry": 0.53, "Vzz_axis": "towards a neighbouring Sn", "isotope": "197Au", "quadrupole_coupling_size_MHz": 511, "highest_NQR_line_MHz": 268}, "Sn": {"Vzz_1e21_V_per_m2": -13.7, "asymmetry": 0.8}}}, "structure": {"cell": {"a": 7.424, "b": 7.634, "c": 9.097, "beta": 112.06}, "sites": [["Rb", "4e", 0.1943, 0.1034, 0.4], ["Au", "2a", 0, 0, 0], ["Au", "4e", 0.44, 0.667, 0.2819], ["Sn", "4e", 0.3511, 0.613, 0.5413]], "relaxed_in": "r²SCAN", "starting_structure": "a calculated one from the Alexandria database"}, "ground_state": {"method": "r²SCAN", "program": "dft", "energy_above_hull_meV_per_atom": 33, "magnetic_order": "none"}, "notes_on_the_results": {"notes": ["By Löwdin's projections in the DFT code, Au1's d orbitals hold 9.79 electrons, and dxy + dx²−y² − (dxz + dyz)/2 − dz² is +0.14, with z along the axis of Vzz; Au2's d orbitals hold 9.75 electrons, and dxy + dx²−y² − (dxz + dyz)/2 − dz² is +0.13, with z along the axis of Vzz. These counts move charge from anions to cations, so they compare only between sites with like neighbours, and to about 0.03 electron. A positive imbalance makes Vzz more positive, but uneven p orbitals, which aren't counted, often outweigh it.", "The gradient at Au1 and Au2 is less sure than the known error says. Those of linear gold(I) were 11 to 38% too small, and those of square-planar gold(III) up to 1.9 mm/s off, most of all where the measured one is near zero.", "At Rb and Sn, a coarser mesh of k-points may change the gradient by up to a quarter, or by 0.04 × 10²¹ V/m² where it is small.", "Where the asymmetry is near 1, Vzz's sign and axis say little."]}, "run_times": {"this_property": ["r²SCAN single point with electric field gradients (14 atoms, 392 k-points): 29 s on 16 vCPUs (Intel Xeon).", "r²SCAN single point with electric field gradients on a coarser k-mesh as a check (14 atoms, 192 k-points): 94 s on 4 vCPUs (Intel Xeon).", "r²SCAN single point (14 atoms, 192 k-points): 44 s on 16 vCPUs (Intel Xeon).", "Together these used 26 vCPU-minutes."]}}